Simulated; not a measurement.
{"step": "RuO(CH2CHCHCH2)* → Ru(CH2CHCHCH2)* + O*", "face": "Ru(10-15)", "about": "Part of a network of reactions for the thermal atomic layer deposition of Ru on itself. The slab was cut from the crystal at rev-vdW-DF2's lattice (a = 2.711, c = 4.276 Å), and is 7.2 Å thick, with its lowest 50% of atoms held. It has narrow (0001) terraces, between steps of both close-packed sorts. In rev-vdW-DF2's tests of this slab with Cl, CO and an adatom, a finer k-mesh than the energies' moved an energy of adsorption by up to 0.01 eV (0.6%), a wider cell (where the site was the same) by 0.01 eV (0.6%), and more held layers by 0.13 eV (7.0%), where the percentages are of those energies' mean size.", "method": "Plane-wave PAW DFT in our DFT code. rev-vdW-DF2 made the structures and vibrations, from starts that learned potentials proposed, and r²SCAN+rVV10, optB88-vdW and RPBE are single points on those structures. optB88-vdW is close kin to rev-vdW-DF2, so their agreement shows little, and RPBE has no dispersion, so it binds large fragments too weakly. A star marks what is adsorbed. Each fragment is alone in its cell on a clean face, where a film that grows is crowded and rough. Energies are electronic, with no zero-point energy unless they say so. The slab is Ru80, with its lowest 40 atoms held, in a cell of 1.35 nm² by 25 Å, with a dipole correction. Its k-mesh is 2×2 shifted for structures and 3×3 for energies, which are extrapolated from a Gaussian smearing of 0.2 eV. Each energy had a search for lower electronic states. rev-vdW-DF2's also tested for a magnet, and the other methods have spin only where it found one. Wavenumbers are with the slab held still, so by the reduced mass the stretch of a bond to one of its atoms is too low, by up to about half where that atom is much the lighter. Reactants and products are each at their lowest found, and apart, from runs that aren't among those timed here. Atoms count as bonded within 1.22 times the sum of their covalent radii plus 0.1 Å, and hollows of different stacking aren't told apart.", "search": "The learned potential PET-MAD began 18 scans and 40 guesses with the bonds half made, and refined the lowest, which it also tried at 24 other places. Another learned potential climbed from 32 copies of the lowest tops. A second search began from a low pose of RuO(CH2CHCHCH2)* that DFT had relaxed, and DFT also tried pulling that apart. DFT tried 7 of the lowest paths, and a lower one may exist. Moves between sites and conformers are taken to be faster than the step. One calculator jumped between all these structures, which is the likely cause of any warning on its trajectory's energy.", "known_errors": ["Against 15 barriers of small molecules on Ru, Rh, Ir and NiAl, derived from measurements (three are those of functionals that match molecular beams, one of them RPBE), the mean absolute error was 0.41 eV (46% of the mean size) in rev-vdW-DF2, 0.50 (55%) in r²SCAN+rVV10, 0.35 (39%) in optB88-vdW and 0.16 (18%) in RPBE. On average rev-vdW-DF2 put the 7 from the gas 0.56 eV (77%) too low, the 5 splittings on the surface 0.29 eV (31%) too low and the 3 recombinations 0.28 eV (22%) too high. In rev-vdW-DF2, 29 differences between them of over 0.2 eV (0.87 on average) were 58% off, and 86% had the right sign. So rev-vdW-DF2 missed our pass mark (0.2 eV and 25%, with differences under 50% off and 85% right in sign). RPBE met it. Trends between faces are barely tested. No measured case had a halogen, a precursor or a large ligand, or was on Mo or a silicide.", "In all 26 whole reactions that were checked against tabulated enthalpies (of metal halides, carbonyls and RuO₄), all four methods put the way from the gaseous precursor to the film too far uphill, by a mean 1.6 to 1.9 eV a molecule (47% to 57% of the mean size). Their spread doesn't show this error, and how it's shared among the steps is unknown.", "A random 162 steps were searched again on PET-MAD alone, about three times as hard and from another seed. In rev-vdW-DF2 its top was over 0.1 eV lower (about 14% of a typical barrier) in 24, and that much higher in 11. Only 10 of the lower ones were converged saddles that lead to the products, and those were at most 0.5 eV lower.", "As a test of the program alone, VASP made r²SCAN+rVV10 single points on the same structures for 1099 steps of smaller fragments without spin. Its barriers differed from our DFT code's by a mean 0.004 eV (0.6% of their mean size), and by at most 0.03."], "outcome": "The top is a saddle that was converged on DFT's forces, with a negative curvature along its mode. DFT relaxations from its two sides gave the structures before and after it. Those could stop at 0.05 eV/Å, so either may be a shelf and no true minimum.", "top_above_the_reactants_eV": {"rev-vdW-DF2": 0.27, "r²SCAN+rVV10": 0.31, "optB88-vdW": 0.26, "RPBE": 0.38, "range": "0.12 eV, 39% of their mean size (0.05 eV without RPBE)"}, "reaction_energy_eV": {"rev-vdW-DF2": -0.5, "r²SCAN+rVV10": -0.5, "optB88-vdW": -0.49, "RPBE": -0.5, "range": "0.01 eV, 2% of their mean size (0.01 eV without RPBE)", "signs": "agree"}, "rates": {"about": "By transition-state theory, at kT/h over the highest in free energy of the top and the two sides, with no tunnelling, diffusion or count of equivalent paths. Where two fragments meet, a constant is per site, and is to be multiplied by both coverages. The adsorbate's atoms vibrate harmonically on a rigid slab, with imaginary modes and those under 50 cm⁻¹ raised to that, which understates the entropy of what is loosely bound.", "°C": [200, 300, 400], "forward": {"rev-vdW-DF2_zero_point_change_to_the_top_eV": -0.03, "rev-vdW-DF2_prefactor_over_the_top_at_300_°C_per_s": "3.7e+12", "log10_rate_constant_per_s": {"rev-vdW-DF2": [10.0, 10.5, 10.8], "r²SCAN+rVV10": [9.6, 10.1, 10.5], "optB88-vdW": [10.1, 10.5, 10.8], "RPBE": [8.8, 9.5, 9.9], "range": [1.3, 1.0, 0.9], "range_without_RPBE": [0.5, 0.4, 0.3]}}, "backward": {"rev-vdW-DF2_zero_point_change_to_the_top_eV": -0.02, "rev-vdW-DF2_prefactor_over_the_top_at_300_°C_per_s": "3.9e+12", "log10_rate_constant_per_s": {"rev-vdW-DF2": [4.5, 6.0, 7.0], "r²SCAN+rVV10": [4.1, 5.6, 6.7], "optB88-vdW": [4.7, 6.1, 7.1], "RPBE": [3.3, 5.0, 6.1], "range": [1.4, 1.1, 1.0], "range_without_RPBE": [0.6, 0.5, 0.4]}}}, "in_rev-vdW-DF2": {"apart": {"RuO(CH2CHCHCH2)*": "Ru to 5 Ru; C to 2 Ru (×2); C to 1 Ru (×2); O to 1 Ru", "Ru(CH2CHCHCH2)*": "Ru to 5 Ru; C to 2 Ru (×2); C to 1 Ru (×2)", "O*": "O to 2 Ru"}, "along_the_path": {"before": {"eV_against_the_top_on_the_structures_mesh": -0.05, "parting_Ru1–O12_Å": 2.05, "bonded": "Ru to 5 Ru; C to 2 Ru (×2); C to 1 Ru (×2); O to 2 Ru"}, "top": {"eV_against_the_top_on_the_structures_mesh": 0.0, "parting_Ru1–O12_Å": 2.38, "bonded": "Ru to 5 Ru; C to 2 Ru (×2); C to 1 Ru (×2); O to 2 Ru"}, "after": {"eV_against_the_top_on_the_structures_mesh": -0.12, "parting_Ru1–O12_Å": 3.0, "bonded": "Ru to 5 Ru; C to 2 Ru (×2); C to 1 Ru (×2); O to 3 Ru"}}, "at_the_top": {"bonds_to_the_slab_Å": {"Ru1–Ru(s)": [2.47, 2.55, 2.56, 2.59, 2.71], "C2–Ru(s)": [2.27, 2.48], "C5–Ru(s)": [2.12], "C7–Ru(s)": [2.45, 2.47], "C9–Ru(s)": [2.19], "O12–Ru(s)": [2.0, 2.08]}, "own_bonds_Å": {"C2–C5": 1.45, "C5–C7": 1.44, "Ru1–C9": 2.51, "C7–C9": 1.46, "Ru1–O12": 2.38}, "bader_charge_e": -1.11, "bader_charges_e": {"Ru1": 0.2, "C2": -0.22, "C5": -0.11, "C7": -0.11, "C9": -0.21, "O12": -0.9}, "work_function_eV": {"clean": 4.87, "with_it": 4.42}, "d_band_centre_of_the_bonded_atoms_when_clean_eV": -1.43, "largest_move_of_a_slab_atom_Å": 0.11, "wavenumbers_cm-1": "135i 79 113 117 129 165 196 276 289 302 325 413 471 476 492 667 685 808 860 879 892 965 1003 1110 1150 1198 1274 1367 1384 1426 2747 2904 3022 3044 3051 3060", "structure_Å": "Ru1 0.00 0.00 0.57; C2 1.39 5.30 1.81; H3 2.31 5.53 2.37; H4 0.58 6.04 1.94; C5 0.94 3.92 1.81; H6 -0.14 3.70 1.73; C7 1.85 2.82 1.97; H8 2.86 3.05 2.33; C9 1.47 1.41 2.03; H10 0.40 1.25 2.33; H11 2.14 0.78 2.61; O12 -2.18 0.92 0.81; Ru(s) 0.15 -1.54 -1.46; Ru(s) -0.12 1.29 -1.53; Ru(s) -2.19 -0.40 -0.69; Ru(s) 2.30 -1.26 -0.11; Ru(s) 2.05 1.45 -0.08; Ru(s) 1.57 6.87 -0.09; Ru(s) 1.85 4.15 -0.09; Ru(s) -2.47 2.32 -0.70"}}, "run_times": ["a search for a fragment's poses with the learned potential PET-MAD (92 atoms): 924 s on 16 vCPUs (AMD EPYC).", "a search for a step's saddles with the learned potential PET-MAD, 2 runs (92 atoms): 630 to 1,640 s each on 16 vCPUs (AMD EPYC).", "rev-vdW-DF2 search for a saddle and its ends in our DFT code, with the learned potential PET-MAD choosing the steps, 4 runs (92 atoms): 636 to 3,038 s each on 16 vCPUs (AMD EPYC, Intel Xeon).", "rev-vdW-DF2 relaxation of a slab in our DFT code (80 atoms): 45 s on 16 vCPUs (AMD EPYC).", "rev-vdW-DF2 single point on a slab in our DFT code, with a search for lower electronic states, 3 runs (80 to 92 atoms): 31 to 544 s each on 16 vCPUs (AMD EPYC).", "r²SCAN+rVV10 single point on a slab in our DFT code, with a search for lower electronic states, 2 runs (80 to 92 atoms): 170 to 649 s each on 16 vCPUs (AMD EPYC, Intel Xeon).", "optB88-vdW single point on a slab in our DFT code, with a search for lower electronic states, 2 runs (80 to 92 atoms): 45 to 73 s each on 16 vCPUs (AMD EPYC).", "RPBE single point on a slab in our DFT code, with a search for lower electronic states, 2 runs (80 to 92 atoms): 39 to 67 s each on 16 vCPUs (AMD EPYC).", "searches for saddles and their ends with a learned potential, and not DFT (92 atoms): 27 s on one shared H100.", "rev-vdW-DF2 force constants of an adsorbate by finite differences in our DFT code, 2 runs (92 atoms): 1,006 to 1,044 s each on 16 vCPUs (AMD EPYC, Intel Xeon)."]}